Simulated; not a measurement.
{"material": "amorphous SiO₂/largely crystalline HfO₂ with an oxide layer of Sm, at 3.6×10¹⁴ cations/cm²", "family": "thinner and thicker dipole layers between amorphous silica and largely crystalline hafnia", "design": {"dopant": "Sm", "codopant": null, "share": 50, "cations": 4}, "added_cations_1e14_per_cm2": {"Sm": 3.63}, "method": "Learned potentials made this structure. NEP89 quenched the two films, and PET-MAD relaxed them, and then, with every mass set to 25 u, melted the middle of the stack at 5000 K, held it at 3200 K for 4.5 ps, cooled it to 1400 K in 9 ps and then to 100 K, and relaxed it. r²SCAN in our DFT code at 500 eV (PAW, Γ point, dipole correction) then relaxed it for up to 12 steps, towards 0.12 eV/Å. Atoms tagged 0 stayed where the potentials put them, and those tagged 2 moved as one body. The undoped stacks' and crystalline oxides' values were calculated beforehand in our DFT code, with the same PAW files. A threshold shift is the vacuum step of a blank, which is the same stack with a layer of HfO₂, less this stack's. The learned potential is poor for open 4f shells, so it melted Y in place of Sm, and only the DFT relaxation tells the two apart. There Sm is trivalent, with its 4f electrons held in the core, so their levels are left out of the gap. The blank's layer has as many cations as this one. What HSE06 adds to the blank is taken from a blank with eight. No cell was tested for whether bonds still join the silica to the hafnia.", "check_against_measurements": "At this dose the method failed its check. With La, Al and Y, mean shifts from the blank were 0.165 V off, where predicting no shift gives 0.166, though the three came out in the measured order. From the stack with no layer, which wasn't the check's zero, they were 0.05 V off. The measured values were interpolated or scaled from other doses, and the other elements and quantities are unchecked at this one. No measured shift was compared for Sm.", "limits": "There is no silicon channel, gate metal or fixed charge, and the layer was put at the interface by hand. The potentials have no explicit long-range electrostatics. PET-MAD's energies favour large dipoles more than r²SCAN's do, so it probably exaggerates differences between layers. The slab's free faces can set its gap. The melt's height is fixed by an assumed volume for each oxide, which the added thickness mostly repeats.", "note": "This is one small glass. Its step scatters from glass to glass by 0.6 to 1.2 V, depending on the layer, so only the mean of many is a prediction. A state's shares are as our DFT code divides it among the atoms, and another division would give other shares.", "caution": "Some of these results are doubtful; see the notes after them.", "zero_of_the_shifts": "The blank only adds HfO₂ to HfO₂, which should shift nothing, yet its vacuum step lies 0.21 ± 0.05 V from that of the stack with no layer, for an unknown cause. So the zero of these shifts is unsure by about that much, and those from the blank were mostly more negative than the measured ones.", "threshold_shift_of_all_cells_V": {"mean": -0.344, "standard_error": 0.074, "cells": 128, "mean_from_the_stack_with_no_layer": -0.13}, "r2SCAN": {"vacuum_step_hafnia_less_silica_eV": -1.213, "slab_gap_eV": 4.051, "highest_filled_state_shares": {"O": 0.95, "Si": 0.0, "Hf": 0.05, "Sm": 0.0}, "lowest_empty_state_shares": {"O": 0.41, "Si": 0.01, "Hf": 0.28, "Sm": 0.3}, "threshold_shift_V": 0.7, "largest_force_left_eV_per_angstrom": 0.081, "dopants": {"Sm": {"effective_coordination_number": 5.1, "oxygen_bond_angstrom": 2.31, "share_of_its_oxygens_on_Si": 0.53, "share_of_its_oxygens_on_Hf": 0.59}}, "Si_O_Si_bridges": 39, "oxygens_on_one_Si": 19, "O_O_bonds": 0}, "structure_from_the_learned_potentials": {"cell_angstrom": [10.5, 10.5, 28.0], "elements": "O O O Si O O Si O O Si Si Si O O Si Si O Si O Si O Si Si Si O O Si O Si O O O Si Si O O Si O O Si O O Si O O O O O O O O O O Si O Si Si O O Si O O O O O O O O Si O O O O Hf Hf O O O O O O O O Hf Hf O O Hf O O O Hf O O O O Hf Hf O O O O Hf O Hf O O O Hf O Hf Hf O O O O O Hf Hf Hf O O O Hf Hf O O Hf O Hf O O O Hf O Hf O O O O Hf O Hf O O O O Sm Sm O O Sm O Sm", "tags": "0110111100111100010000100000110111010111101111010000110011100111100010102121122122212112121111111122221112222122121112211221221112222211211222111111111111", "positions_angstrom": [[9.99, 1.163, 5.399], [8.047, 9.992, 13.228], [4.117, 7.535, 13.472], [6.334, 0.602, 7.189], [10.365, 8.395, 9.335], [7.596, 2.73, 12.751], [1.186, 5.541, 17.973], [0.033, 9.768, 11.399], [8.33, 4.993, 7.891], [7.31, 4.896, 9.155], [0.032, 1.658, 9.25], [3.542, 7.732, 9.327], [8.035, 9.64, 10.817], [0.682, 2.854, 10.1], [10.016, 8.405, 7.779], [2.273, 7.023, 7.009], [2.165, 5.665, 6.111], [7.971, 6.415, 11.615], [5.89, 4.426, 8.475], [10.462, 2.546, 6.188], [2.137, 4.033, 8.18], [7.879, 7.685, 5.966], [4.092, 3.39, 12.097], [8.198, 4.75, 6.274], [9.816, 9.944, 7.279], [5.176, 10.099, 6.637], [4.969, 8.501, 6.859], [7.59, 0.715, 6.17], [6.972, 2.937, 11.282], [7.432, 6.217, 10.074], [8.616, 7.689, 7.403], [6.67, 1.371, 10.827], [1.164, 8.257, 13.604], [9.096, 9.259, 12.112], [2.608, 6.528, 8.534], [7.779, 3.656, 10.104], [9.007, 10.452, 5.954], [2.196, 8.743, 12.404], [3.144, 3.392, 10.76], [7.715, 0.41, 9.937], [0.886, 3.359, 12.945], [3.49, 7.952, 6.414], [3.761, 8.368, 12.071], [6.642, 6.525, 12.515], [9.04, 1.298, 9.728], [1.623, 2.405, 15.258], [8.546, 9.016, 5.202], [10.491, 10.451, 16.89], [6.987, 0.029, 8.554], [0.841, 7.789, 7.058], [8.214, 6.169, 5.432], [1.482, 3.083, 5.827], [3.99, 7.305, 10.831], [0.339, 2.916, 14.395], [6.249, 7.796, 6.121], [5.566, 3.624, 7.076], [1.887, 3.919, 9.826], [8.963, 7.642, 11.912], [1.011, 0.385, 9.314], [2.477, 4.132, 6.595], [10.492, 2.224, 7.771], [0.961, 6.666, 13.398], [5.576, 3.714, 11.462], [2.423, 8.896, 9.694], [3.893, 4.632, 13.139], [5.664, 2.043, 7.389], [4.088, 3.887, 6.448], [4.992, 8.235, 8.448], [0.891, 9.451, 10.043], [6.736, 4.058, 6.028], [1.316, 5.241, 10.593], [9.41, 3.754, 5.845], [3.617, 0.329, 20.784], [6.624, 1.915, 17.177], [2.204, 5.586, 21.269], [2.393, 5.724, 19.123], [7.949, 8.982, 19.199], [8.825, 2.088, 22.749], [8.827, 9.083, 22.75], [7.851, 3.47, 16.869], [1.089, 0.337, 20.984], [6.34, 3.838, 20.984], [0.768, 9.087, 22.796], [0.367, 5.155, 12.308], [10.121, 0.336, 22.376], [4.642, 2.574, 17.227], [5.387, 6.963, 15.542], [2.206, 9.086, 21.27], [7.811, 0.288, 17.101], [8.826, 5.588, 22.751], [9.917, 2.074, 18.544], [8.76, 3.726, 18.706], [7.343, 2.198, 19.107], [8.255, 7.283, 16.974], [3.178, 7.715, 16.962], [2.424, 2.292, 19.116], [3.952, 7.354, 18.757], [7.981, 3.357, 14.631], [8.869, 7.331, 20.792], [3.575, 9.084, 22.742], [8.869, 0.332, 20.793], [0.767, 2.087, 22.797], [1.532, 9.007, 17.367], [9.872, 4.178, 14.829], [6.489, 6.404, 17.229], [6.341, 0.339, 20.984], [3.616, 3.833, 20.786], [1.088, 3.836, 20.981], [4.869, 7.336, 22.371], [7.678, 5.605, 18.995], [7.457, 9.087, 21.277], [2.204, 2.087, 21.269], [10.257, 5.14, 18.641], [6.015, 2.086, 22.797], [5.691, 7.929, 18.098], [9.656, 1.769, 14.552], [10.426, 8.974, 18.794], [4.868, 0.335, 22.37], [10.121, 3.836, 22.375], [9.118, 0.042, 18.657], [4.238, 2.038, 13.035], [1.09, 7.336, 20.983], [6.342, 7.338, 20.986], [5.362, 5.841, 13.77], [4.869, 3.836, 22.37], [6.016, 5.586, 22.798], [2.664, 0.158, 16.721], [3.987, 8.479, 15.29], [1.932, 8.629, 15.008], [7.456, 2.087, 21.276], [3.574, 2.084, 22.74], [3.576, 5.588, 22.741], [0.769, 5.585, 22.796], [10.121, 7.335, 22.375], [4.844, 5.441, 18.215], [9.225, 7.322, 18.675], [3.618, 7.332, 20.785], [6.701, 1.77, 15.142], [2.547, 8.875, 19.1], [8.866, 3.835, 20.793], [7.456, 5.587, 21.278], [6.015, 9.088, 22.797], [3.58, 3.817, 18.563], [4.735, 9.609, 11.968], [1.944, 4.263, 17.272], [0.702, 6.986, 17.412], [10.226, 9.03, 13.699], [1.233, 1.811, 17.374], [3.712, 1.563, 15.261], [6.634, 4.776, 14.869], [4.812, 10.212, 14.848], [9.03, 10.329, 15.175], [8.91, 5.164, 12.071], [6.011, 0.445, 12.973]]}, "structure_after_r2SCAN": {"cell_angstrom": [10.5, 10.5, 28.0], "elements": "O O O Si O O Si O O Si Si Si O O Si Si O Si O Si O Si Si Si O O Si O Si O O O Si Si O O Si O O Si O O Si O O O O O O O O O O Si O Si Si O O Si O O O O O O O O Si O O O O Hf Hf O O O O O O O O Hf Hf O O Hf O O O Hf O O O O Hf Hf O O O O Hf O Hf O O O Hf O Hf Hf O O O O O Hf Hf Hf O O O Hf Hf O O Hf O Hf O O O Hf O Hf O O O O Hf O Hf O O O O Sm Sm O O Sm O Sm", "tags": "0110111100111100010000100000110111010111101111010000110011100111100010102121122122212112121111111122221112222122121112211221221112222211211222111111111111", "positions_angstrom": [[9.99, 1.163, 5.399], [8.235, 9.774, 13.209], [4.25, 7.372, 13.448], [6.334, 0.602, 7.189], [10.397, 8.397, 9.326], [7.763, 2.694, 12.718], [1.516, 5.102, 17.9], [0.14, 9.771, 11.37], [8.33, 4.993, 7.891], [7.31, 4.896, 9.155], [0.14, 1.604, 9.216], [3.584, 7.671, 9.322], [8.04, 9.689, 10.854], [0.85, 2.732, 10.096], [10.016, 8.405, 7.779], [2.273, 7.023, 7.009], [2.165, 5.665, 6.111], [8.068, 6.356, 11.578], [5.89, 4.426, 8.475], [10.462, 2.546, 6.188], [2.137, 4.033, 8.18], [7.879, 7.685, 5.966], [4.266, 3.35, 12.048], [8.198, 4.75, 6.274], [9.816, 9.944, 7.279], [5.176, 10.099, 6.637], [4.969, 8.501, 6.859], [7.59, 0.715, 6.17], [7.11, 2.95, 11.268], [7.396, 6.196, 10.09], [8.616, 7.689, 7.403], [6.753, 1.427, 10.724], [1.273, 7.897, 13.587], [9.247, 9.15, 12.042], [2.608, 6.528, 8.534], [7.874, 3.652, 10.047], [9.007, 10.452, 5.954], [2.245, 8.419, 12.373], [3.308, 3.423, 10.721], [7.793, 0.426, 9.886], [1.007, 2.982, 12.808], [3.49, 7.952, 6.414], [3.811, 8.104, 12.028], [6.835, 6.512, 12.602], [9.15, 1.248, 9.714], [1.818, 2.094, 15.125], [8.546, 9.016, 5.202], [10.792, 9.999, 16.876], [6.987, 0.029, 8.554], [0.841, 7.789, 7.058], [8.214, 6.169, 5.432], [1.482, 3.083, 5.827], [4.017, 7.069, 10.766], [0.511, 2.605, 14.292], [6.249, 7.796, 6.121], [5.566, 3.624, 7.076], [1.98, 3.877, 9.831], [9.088, 7.579, 11.683], [1.097, 0.315, 9.218], [2.477, 4.132, 6.595], [10.492, 2.224, 7.771], [1.042, 6.316, 13.416], [5.75, 3.792, 11.477], [2.498, 8.844, 9.729], [4.082, 4.451, 13.249], [5.664, 2.043, 7.389], [4.088, 3.887, 6.448], [4.992, 8.235, 8.448], [0.977, 9.416, 10.009], [6.736, 4.058, 6.028], [1.344, 5.127, 10.649], [9.41, 3.754, 5.845], [3.968, -0.098, 20.72], [6.894, 1.568, 17.164], [2.555, 5.159, 21.205], [2.713, 5.308, 19.054], [8.248, 8.55, 19.123], [9.176, 1.661, 22.685], [9.178, 8.656, 22.686], [8.156, 3.112, 16.825], [1.44, -0.09, 20.92], [6.691, 3.411, 20.92], [1.118, 8.66, 22.732], [0.391, 4.835, 12.351], [10.472, -0.091, 22.312], [4.924, 2.207, 17.203], [5.627, 6.917, 15.467], [2.556, 8.659, 21.206], [8.045, -0.066, 17.101], [9.177, 5.161, 22.687], [10.227, 1.641, 18.473], [9.082, 3.321, 18.656], [7.647, 1.827, 19.062], [8.538, 6.858, 16.873], [3.445, 7.288, 16.892], [2.79, 1.88, 19.066], [4.277, 6.956, 18.666], [8.137, 3.16, 14.646], [9.219, 6.904, 20.728], [3.926, 8.657, 22.678], [9.22, -0.095, 20.729], [1.118, 1.66, 22.733], [1.775, 8.505, 17.341], [10.071, 3.953, 14.602], [6.736, 6.036, 16.992], [6.692, -0.088, 20.92], [3.966, 3.406, 20.722], [1.438, 3.409, 20.917], [5.219, 6.909, 22.307], [8.036, 5.194, 18.953], [7.808, 8.66, 21.213], [2.554, 1.66, 21.205], [10.611, 4.664, 18.577], [6.366, 1.66, 22.733], [5.99, 7.533, 18.015], [9.785, 1.54, 14.601], [10.707, 8.508, 18.764], [5.219, -0.092, 22.306], [10.472, 3.409, 22.311], [9.425, -0.393, 18.609], [4.468, 1.907, 12.812], [1.441, 6.909, 20.919], [6.693, 6.911, 20.922], [5.548, 5.745, 13.796], [5.219, 3.409, 22.306], [6.366, 5.159, 22.734], [3.073, -0.435, 16.504], [4.085, 8.392, 15.298], [2.034, 8.228, 14.993], [7.806, 1.66, 21.212], [3.924, 1.658, 22.676], [3.926, 5.161, 22.677], [1.119, 5.158, 22.732], [10.472, 6.908, 22.311], [5.174, 5.044, 18.073], [9.472, 6.864, 18.601], [3.968, 6.905, 20.72], [6.834, 1.598, 15.122], [2.851, 8.466, 19.036], [9.217, 3.408, 20.729], [7.807, 5.16, 21.214], [6.366, 8.662, 22.733], [3.912, 3.44, 18.525], [4.713, 9.37, 11.759], [2.299, 3.848, 17.191], [0.98, 6.528, 17.339], [10.375, 8.72, 13.596], [1.602, 1.359, 17.278], [4.09, 1.452, 15.041], [6.828, 4.678, 15.016], [5.023, 10.007, 14.593], [9.22, 9.967, 15.171], [8.971, 5.083, 12.012], [6.184, 0.123, 12.664]]}, "notes_on_the_results": {"known_limit": "Where our DFT code holds a lanthanide's 4f shell in the core, it uses pslibrary's PAW files with an added f projector. That projector was set by agreement with VASP, so a repeat in VASP isn't wholly independent. "}, "run_times": ["melt and quench of 2 cells with the learned potential PET-MAD, 64 runs (154 atoms): 2,962 to 6,970 s each on 4 vCPUs (AMD EPYC).", "r²SCAN relaxation in our DFT code, 128 runs (154 atoms): 125 to 928 s each on 16 vCPUs (AMD EPYC, Intel Xeon).", "HSE06 single point in our DFT code, 4 runs (154 atoms): 391 to 704 s each on 16 vCPUs (AMD EPYC, Intel Xeon)."]}